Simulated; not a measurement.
{"formula": "SrVO3", "space_group": "Pm-3m", "property": "shifts of the vibrations at Γ with pressure", "method": {"name": "harmonic modes at Γ, from force constants by displacements in r²SCAN+U, in cells with 2% less and more volume, with the shape and atoms relaxed, in the same magnetic order", "program": "The DFT code, with our own scripts for the modes and their slopes", "known_error": "In our only test on a metal, Sb, the slope was nearly twice the measured one, while in 14 insulators without moments, half of 62 measured slopes, all under 10 cm⁻¹ per GPa, were met within 0.4."}, "notes": ["A Grüneisen parameter is −d ln ν/d ln V, and a slope is that times the frequency over the bulk modulus, both at zero pressure and 0 K.", "In our tests, two codes' Grüneisen parameters differed by up to 0.15 for lines above 170 cm⁻¹, and mostly by up to 0.4 for those from 90 to 150, and none under 90 was compared. For a line near 90 cm⁻¹ that pressure softens fast, they were −5.9 and −4.4.", "The k-points can move a metal's low modes far: in our tests a denser mesh raised one by half in one metal, and made a large imaginary one real in another.", "The remaining notes are on the crystal's structure and ground state.", "A real form can lie above another if it is made at high pressure or temperature. DFT can also misrank two forms, as r²SCAN puts rutile above anatase, and hcp Co above bcc.", "r²SCAN+U can choose the wrong magnetic order, or give one to a crystal that really has none.", "A U can give moments to a compound with one d electron that really has none, as it does the metal SrVO₃, and VO₂, whose ions really pair."], "caution": "Some of these results are doubtful; see the notes after them.", "structure": {"cell": {"a": 3.844}, "sites": [["Sr", "1a", 0, 0, 0], ["V", "1b", 0.5, 0.5, 0.5], ["O", "3c", 0, 0.5, 0.5]], "relaxed_in": "r²SCAN+U (U = 1 eV on V)", "starting_structure": "a measured one from the Crystallography Open Database"}, "values": {"highest_mode_slope_cm-1_per_GPa": 5.5, "highest_mode_gruneisen_parameter": 1.95, "least_gruneisen_parameter_of_modes_from_50_cm-1": 0.75, "modes": [{"frequency_cm-1": 164, "symmetry": "T1u", "allowed_in": "infrared", "gruneisen_parameter": 2.8, "slope_cm-1_per_GPa": 2.4, "kinetic_energy_and_motion": "Sr 53%, O 30%, V 18%"}, {"frequency_cm-1": 288, "symmetry": "T1u", "allowed_in": "infrared", "gruneisen_parameter": 4.26, "slope_cm-1_per_GPa": 6.3, "kinetic_energy_and_motion": "V 55%, O 45%; stretches V–O"}, {"frequency_cm-1": 318, "symmetry": "T2u", "allowed_in": "neither Raman nor infrared", "gruneisen_parameter": 0.75, "slope_cm-1_per_GPa": 1.2, "kinetic_energy_and_motion": "O 100%"}, {"frequency_cm-1": 556, "symmetry": "T1u", "allowed_in": "infrared", "gruneisen_parameter": 1.95, "slope_cm-1_per_GPa": 5.5, "kinetic_energy_and_motion": "O 100%; stretches V–O"}], "bulk_modulus_GPa": 196}, "ground_state": {"method": "r²SCAN+U", "program": "dft", "energy_above_hull_meV_per_atom": 12, "magnetic_order": "ferromagnetic"}, "notes_on_the_results": {"notes": ["If it's really a metal, free electrons largely hide the infrared lines.", "Its harmonic spectrum, by frozen waves, isn't settled, since shifts of the atoms by about 0.003 Å changed the energy or the moments by more than harmonic forces allow. So its stability isn't known, and the same may have spoilt the numbers here.", "The remaining notes are on the crystal's structure and ground state.", "The crystal lies 12 meV per atom above another structure of this formula, one built by analogy with a form of CaVO₃, in space group Cmmm.", "The V ions lie on a symmetry axis and, by a rough count from the net moment, may have their d level partly filled, and no run started from a Jahn–Teller distortion that alternates from ion to ion. So r²SCAN+U could have missed a gap that needs such a distortion, or an order of the orbitals or charges.", "The crystal comes out as a metal with its U, which suits insulators: a U favours moments, and an order of charges or orbitals that would open a gap can be missed."]}, "run_times": {"this_property": ["r²SCAN+U relaxation in a fixed cell, 3 runs (5 atoms, 1,458 k-points, spin-polarised, 1 step): 9 to 10 s each on 4 vCPUs (AMD EPYC), summing to 29 s.", "r²SCAN+U finite-difference Γ-point phonons with their ground state, 3 runs (5 atoms, 1,458 k-points, spin-polarised): 30 to 44 s each on 16 vCPUs, summing to 1.9 min.", "Together these used 33 vCPU-minutes."]}}